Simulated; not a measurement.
{"formula": "NiPdSe3", "space_group": "P2_1/m", "property": "plasma frequency and Fermi velocity", "method": {"name": "r²SCAN", "program": "The DFT code and BoltzTraP2 26.3.1", "known_error": "In our tests on 28 metals, its plasma frequencies missed the measured ones by 13% in the median and were mostly too high, most of all in the magnets Fe and FeSn, at 1.7 and 2.6 times the measured."}, "notes": ["BoltzTraP2 interpolated the bands from 274 irreducible k-points. The sums over the Fermi surface are at 300 K, without spin–orbit coupling. The plasma frequency is Drude's, unscreened. All electrons are taken to have one mean free path λ, which isn't calculated. Correlations that make electrons heavier are left out."], "values": {"plasma_frequency_eV": 1.89, "rms_fermi_velocity_1e5_m_per_s": 2.6, "resistivity_times_mean_free_path_1e-16_ohm_m2": 38.0, "lowest_plasma_frequency_eV": 1.68, "highest_plasma_frequency_eV": 2.0, "resistivity_times_mean_free_path_along_best_axis_1e-16_ohm_m2": 34.4, "resistivity_times_mean_free_path_along_worst_axis_1e-16_ohm_m2": 46.9}, "structure": {"cell": {"a": 6.747, "b": 3.668, "c": 8.454, "beta": 99.68}, "sites": [["Ni", "2e", 0.0937, 0.25, 0.115], ["Pd", "2e", 0.4034, 0.25, 0.6856], ["Se", "2e", 0.352, 0.25, 0.339], ["Se", "2e", 0.7557, 0.25, 0.9883], ["Se", "2e", 0.8371, 0.25, 0.2942]], "relaxed_in": "r²SCAN", "starting_structure": "a calculated one from the Alexandria database"}, "ground_state": {"method": "r²SCAN", "program": "dft", "energy_above_hull_meV_per_atom": 124, "magnetic_order": "none"}, "notes_on_the_results": {"notes": ["The plasma frequency is 2.00 eV at 4° from the normal to the bc plane, 1.97 along b and 1.68 at 4° from c, with a root mean square of 1.89. On their own k-mesh, these sums have 0.41 states per eV and atom at the Fermi level.", "The resistivity times λ is 34.4 × 10⁻¹⁶ Ω m² at 3° from the normal to the bc plane, 35.1 along b and 46.9 at 3° from c, with a harmonic mean of 38.0."]}, "run_times": {"this_property": ["r²SCAN single point with band energies, 3 runs (10 atoms, 210 k-points): from 7 s (bands at 105 k-points) to 24 s (bands at 320 k-points) on 16 vCPUs, summing to 51 s.", "BoltzTraP2, band interpolation and Boltzmann transport, 2 runs (10 atoms, 5 bands): 2 s (105 irreducible k-points) and 2 s (274 irreducible k-points) on 4 vCPUs (AMD EPYC).", "Together these used 14 vCPU-minutes."]}}